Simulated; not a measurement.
{"formula": "MgHgTe2", "space_group": "P-4m2", "property": "Seebeck coefficient against doping and temperature", "of": {"carriers": "electrons"}, "method": {"name": "Boltzmann equation at a constant relaxation time, on HSE06's bands with spin–orbit coupling, as our own script fitted them to its levels and r²SCAN's", "program": "The DFT code and BoltzTraP2 26.3.1", "known_error": "In our tests on 16 doped crystals with gaps under 1 eV in r²SCAN, it missed 66 measured coefficients by 20 μV/K in the median, and nine in ten by under 70."}, "notes": ["BoltzTraP2 interpolated the bands from 132 k-points that symmetry leaves distinct, and misses further points near the edges by about 1 meV.", "Each mass is that of one parabolic band with as many electrons and the same conductivity or Seebeck coefficient.", "The values without an axis are for grains of all orientations side by side.", "While one sign of carrier conducts, the coefficient depends on how the relaxation time changes with energy, and not on its length. The second set of values has scattering in proportion to the density of states, which in doped crystals missed measurements by more, nearly always falling short, and sometimes had the wrong sign.", "Doping only moves the Fermi level in the static crystal's bands, which is crude at 10²¹ per cm³. Phonon drag and polarons are left out, and whether the crystal can be so doped or so heated isn't calculated.", "The remaining notes are on the crystal's structure and ground state.", "Without spin–orbit coupling, a narrow gap in r²SCAN+rVV10 of a compound of Sb, Te, Hg or Tl can be too wide as well as too narrow.", "With spin–orbit coupling a gap in r²SCAN+rVV10 is usually too narrow, so it needn't be nearer the real one than the gap without."], "caution": "Some of these results are doubtful; see the notes after them.", "values": {"net_doping_per_cm3": [1e+18, 1e+19, 1e+20, 1e+21], "seebeck_coefficient_microvolt_per_K": {"300 K": [-215, -73, -39, null], "600 K": [-306, -135, -73, null], "900 K": [-372, -193, -107, null]}, "seebeck_coefficient_with_scattering_by_density_of_states_microvolt_per_K": {"300 K": [-164, -37, 20, null], "600 K": [-246, -80, 18, null], "900 K": [-298, -117, 5, null]}, "seebeck_coefficient_by_axis_microvolt_per_K": {"a": {"300 K": [-215, -73, -38, null], "600 K": [-306, -135, -72, null], "900 K": [-372, -193, -106, null]}, "c": {"300 K": [-215, -72, -42, null], "600 K": [-306, -135, -76, null], "900 K": [-372, -194, -109, null]}}, "conductivity_over_relaxation_time_1e18_per_ohm_m_s": {"300 K": [0.24, 2.1, 13, null], "600 K": [0.22, 2.0, 13, null], "900 K": [0.19, 1.8, 13, null]}, "conductivity_over_relaxation_time_by_axis_1e18_per_ohm_m_s": {"a": {"300 K": [0.26, 2.2, 14, null], "600 K": [0.23, 2.1, 14, null], "900 K": [0.21, 1.9, 13, null]}, "c": {"300 K": [0.2, 1.8, 12, null], "600 K": [0.18, 1.7, 11, null], "900 K": [0.17, 1.5, 11, null]}}, "undoped_seebeck_coefficient_microvolt_per_K": {"600 K": -665, "900 K": -432}, "undoped_seebeck_coefficient_with_scattering_by_density_of_states_microvolt_per_K": {"600 K": -953, "900 K": -634}, "undoped_seebeck_coefficient_by_axis_microvolt_per_K": {"a": {"600 K": -674, "900 K": -438}, "c": {"600 K": -645, "900 K": -416}}, "undoped_conductivity_over_relaxation_time_1e18_per_ohm_m_s": {"600 K": 5.2e-05, "900 K": 0.0039}, "undoped_conductivity_over_relaxation_time_by_axis_1e18_per_ohm_m_s": {"a": {"600 K": 5.6e-05, "900 K": 0.0042}, "c": {"600 K": 4.5e-05, "900 K": 0.0034}}, "undoped_carriers_of_each_sign_per_cm3": {"600 K": 200000000000000.0, "900 K": 1.7e+16}, "fermi_level_above_the_conduction_band_bottom_eV": {"300 K": [0.01, 0.14, 0.46, null], "600 K": [-0.05, 0.12, 0.44, null], "900 K": [-0.13, 0.08, 0.41, null]}, "conductivity_mass_in_electron_masses": {"300 K": [0.12, 0.14, 0.21, null], "600 K": [0.13, 0.14, 0.22, null], "900 K": [0.15, 0.16, 0.22, null]}, "seebeck_mass_in_electron_masses": {"300 K": [0.11, 0.12, 0.28, null], "600 K": [0.12, 0.12, 0.27, null], "900 K": [0.13, 0.14, 0.28, null]}, "highest_power_factor_over_relaxation_time_1e10_W_per_m_K2_s": {"300 K": 2.4, "600 K": 8.6, "900 K": 18}, "doping_at_that_power_factor_per_cm3": {"300 K": 1e+20, "600 K": 1e+20, "900 K": 2e+20}, "seebeck_coefficient_at_that_power_factor_microvolt_per_K": {"300 K": -39, "600 K": -72, "900 K": -98}, "with_a_coefficient_of_at_least_100_microvolt_per_K": {"highest_power_factor_over_relaxation_time_1e10_W_per_m_K2_s": {"300 K": 1.3, "600 K": 3.6, "900 K": 17}, "doping_at_that_power_factor_per_cm3": {"300 K": 3e+18, "600 K": 1e+19, "900 K": 1e+20}, "seebeck_coefficient_at_that_power_factor_microvolt_per_K": {"300 K": -131, "600 K": -126, "900 K": -101}}, "gap_of_these_bands_eV": 1.13}, "structure": {"cell": {"a": 4.606, "c": 6.416}, "sites": [["Mg", "1a", 0, 0, 0], ["Hg", "1c", 0.5, 0.5, 0.5], ["Te", "2g", 0, 0.5, 0.2432]], "relaxed_in": "r²SCAN+rVV10", "starting_structure": "a calculated one from the Open Quantum Materials Database"}, "ground_state": {"method": "r²SCAN+rVV10", "program": "dft", "energy_above_hull_meV_per_atom": 15, "magnetic_order": "none"}, "notes_on_the_results": {"notes": ["The bands are r²SCAN's, corrected by a fit to HSE06's own levels at 42 k-points. Near the edges the fit misses a point that is left out of it by about 2 meV, on average.", "The bands have a gap of 1.13 eV, against a gap of 0.81 eV in r²SCAN with spin–orbit coupling.", "Within 0.3 eV of their bottom, the conduction bands have minima at Γ (one valley).", "The undoped values hang on the gap, and the coefficient above all on the assumption that electrons and holes have the same relaxation time. At 600 and 900 K they hold only for a perfect crystal, since a real one's defects can outnumber so few carriers. At 600 K the coefficient can be tens of μV/K off, since the sums count no state over 18 kT from the Fermi level. At 300 K the gap is too wide for the sums to give them.", "A null Seebeck coefficient at one doping is where the Fermi level would lie over 0.5 eV beyond the gap, which wasn't calculated.", "The highest power factor is sought among the dopings of 10¹⁷ to 10²¹ per cm³ that give the coefficient the carriers' own sign, and leave the Fermi level within 0.5 eV of the gap. At 300, 600 and 900 K it is still rising at one of those limits. At 300, 600 and 900 K its coefficient is under 100 μV/K in size, so the carriers' own conduction of heat would leave a poor thermoelectric."]}, "run_times": {"this_property": ["r²SCAN single point, 2 runs (4 atoms): 7 s (64 k-points) and 11 s (256 k-points) on 4 vCPUs (AMD EPYC).", "r²SCAN single point with band energies, 2 runs (4 atoms, 64 k-points): 6 s (bands at 3 k-points) and 11 s (bands at 66 k-points) on 4 vCPUs (AMD EPYC).", "r²SCAN+SOC single point with band energies, 5 runs (4 atoms, 64 k-points): from 10 s (bands at 4 k-points) to 17 s (bands at 38 k-points) on 4 vCPUs (AMD EPYC), summing to 68 s.", "r²SCAN+SOC single point with band energies (4 atoms, 64 k-points, bands at 72 k-points): 13 s on 16 vCPUs (AMD EPYC).", "Gaussian-process model of a hybrid's correction to the bands, 3 runs: 1 to 2 s each on 4 vCPUs (AMD EPYC), summing to 4 s.", "HSE06+SOC single point with band energies, 2 runs (4 atoms, 75 k-points, light settings): 54 s (bands at 12 k-points) and 62 s (bands at 18 k-points) on 16 vCPUs (AMD EPYC).", "BoltzTraP2, band interpolation and Boltzmann transport (4 atoms, 8 bands, 132 irreducible k-points): 8 s on 4 vCPUs (AMD EPYC).", "BoltzTraP2, band interpolation and search for valleys (4 atoms, 8 bands, 132 irreducible k-points): 9 s on 4 vCPUs (AMD EPYC).", "Together these used 43 vCPU-minutes."]}}